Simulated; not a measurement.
{"formula": "AgNi2GaF8", "space_group": "Cmmm", "property": "band gap and magnetic moments under pressure", "method": {"name": "r²SCAN+U (U = 2.4 eV on Ni), from cells of slightly less and more volume with the shape and atoms relaxed, at 0 K", "program": "dft", "known_error": "In our tests of r²SCAN on nine mostly stiff crystals without moments, the gap's dE/d ln V was on average 1.0 eV from the measured one and its dE/dP 7 meV per GPa, though a soft crystal's error per GPa can be many times that, and those tests say nothing of a magnet's slopes."}, "notes": ["The remaining notes are on the crystal's structure and ground state.", "In our tests on five chlorides and bromides, the gap in r²SCAN with a U was up to 1.5 eV too narrow. We have tested no fluoride, whose gap may be several eV too narrow.", "r²SCAN+U can choose the wrong magnetic order, or give one to a crystal that really has none."], "caution": "Some of these results are doubtful; see the notes after them.", "structure": {"cell": {"a": 6.656, "b": 6.807, "c": 6.489}, "sites": [["Ag", "2a", 0, 0, 0], ["Ni", "4l", 0, 0.5, 0.2528], ["Ga", "2d", 0, 0, 0.5], ["F", "4i", 0, 0.3286, 0], ["F", "4j", 0, 0.2915, 0.5], ["F", "8o", 0.2032, 0, 0.2999]], "relaxed_in": "r²SCAN+U (U = 2.4 eV on Ni)", "starting_structure": "a calculated one from the Alexandria database"}, "values": {"gap_slope_with_pressure_meV_per_GPa": -1.7, "gap_slope_with_log_volume_eV": 0.18, "least_direct_gap_slope_with_log_volume_eV": -0.31, "log_moment_slope_with_log_volume": 0.02, "hydrostatic_bulk_modulus_GPa": 107}, "ground_state": {"method": "r²SCAN+U", "program": "dft", "energy_above_hull_meV_per_atom": 85, "band_gap_eV": 1.83, "magnetic_order": "antiferromagnetic"}, "notes_on_the_results": {"notes": ["With 2% less and more volume (steps of 0.02 in ln V), and the shape and atoms relaxed, in the same magnetic order, the pressure changes by +2.25 and −2.04 GPa, which is a bulk modulus of 107 GPa. Each 1% of volume changes a by 0.33%, b by 0.44% and c by 0.23%.", "The r²SCAN+U gap changes by −2 meV when squeezed and by +5 meV when stretched, so dE/d ln V is 0.18 eV and dE/dP is −1.7 meV per GPa. The two sides differ, so that slope is rough.", "The least direct gap changes by +8 meV when squeezed and by −5 meV when stretched, so its dE/d ln V is −0.31 eV and its dE/dP is 2.9 meV per GPa.", "The integral of the spin density's size, which is 0.33 μB per atom, changes by −0.05% when squeezed and by +0.05% when stretched, so d ln m/d ln V is 0.02.", "Its elastic constants didn't settle whether the structure is mechanically stable, and these results are for it with its symmetry kept.", "A slope of under 1 eV in the volume is within the method's error, so even its sign is unsure."]}, "run_times": {"this_property": ["r²SCAN+U relaxation in a fixed cell, 6 runs (12 atoms, 256 k-points, spin-polarised): from 20 s (2 steps) to 43 s (5 steps) on 16 vCPUs (AMD EPYC), summing to 2.9 min.", "r²SCAN+U single point with band energies, 3 runs (12 atoms, 256 k-points, spin-polarised): from 17 s (bands at 54 k-points) to 22 s (bands at 42 k-points) on 16 vCPUs (AMD EPYC), summing to 58 s.", "Together these used 61 vCPU-minutes."]}}